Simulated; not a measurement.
{"formula": "C16H11MnMoO9S2", "space_group": "P-1", "property": "Bader charges", "method": {"name": "r²SCAN+rVV10, with Bader's analysis of the density", "program": "our DFT code", "known_error": "In our tests on over 100 crystals, our DFT code's and VASP's mean charges of an element differed by 0.01 e in the median, and by about 0.3 e at most, in perchlorates, where our DFT code's match a calculation with all the electrons."}, "notes": ["Sites are numbered by element in the order of the structure's list, and are given only where an element's atoms differ by 0.05 e or more.", "A Bader charge is not an oxidation state: in a salt it's usually smaller, and in an alloy it also counts how the atoms share the space.", "Our own script averages the atoms' charges, and gives any maximum of the density on a bond between two like atoms of a non-metal or metalloid to those atoms.", "The remaining notes are on the crystal's structure and ground state.", "In a crystal of molecules, the gap in r²SCAN+rVV10 was typically 35 to 45% narrower than by G₀W₀ in our tests."], "caution": "The crystal's structure or ground state is in some doubt; see the notes after the results.", "structure": {"cell": {"a": 9.029, "b": 9.84, "c": 11.48, "alpha": 83.63, "beta": 71.75, "gamma": 77.59}, "sites": [["Mn", "2i", 0.0641, 0.2087, 0.1608], ["Mo", "2i", 0.2478, 0.9965, 0.2558], ["H", "2i", 0.1611, 0.5074, 0.6308], ["H", "2i", 0.2041, 0.849, 0.5051], ["H", "2i", 0.2019, 0.6272, 0.9517], ["H", "2i", 0.3521, 0.545, 0.5476], ["H", "2i", 0.2553, 0.5821, 0.0894], ["H", "2i", 0.3061, 0.6881, 0.3106], ["H", "2i", 0.3215, 0.4613, 0.9687], ["H", "2i", 0.3365, 0.4006, 0.6569], ["H", "2i", 0.3813, 0.0485, 0.4583], ["H", "2i", 0.4048, 0.9916, 0.7638], ["H", "2i", 0.4535, 0.2111, 0.8577], ["C", "2i", 0.0114, 0.3911, 0.1416], ["C", "2i", 0.0344, 0.943, 0.3165], ["C", "2i", 0.0756, 0.1775, 0.0077], ["C", "2i", 0.1371, 0.8126, 0.7812], ["C", "2i", 0.2279, 0.422, 0.4135], ["C", "2i", 0.245, 0.3187, 0.322], ["C", "2i", 0.2405, 0.932, 0.1002], ["C", "2i", 0.2856, 0.4627, 0.5897], ["C", "2i", 0.2982, 0.8635, 0.4221], ["C", "2i", 0.294, 0.5705, 0.9907], ["C", "2i", 0.3557, 0.307, 0.2128], ["C", "2i", 0.3516, 0.7783, 0.3184], ["C", "2i", 0.3945, 0.9666, 0.3984], ["C", "2i", 0.4797, 0.8309, 0.2307], ["C", "2i", 0.4831, 0.3889, 0.1732], ["C", "2i", 0.5066, 0.9459, 0.2809], ["O", "2i", 0.0247, 0.4891, 0.8665], ["O", "2i", 0.0843, 0.0949, 0.6467], ["O", "2i", 0.0885, 0.157, 0.9078], ["O", "2i", 0.1517, 0.5387, 0.4101], ["O", "2i", 0.2687, 0.8236, 0.7421], ["O", "2i", 0.2444, 0.8881, 0.0103], ["O", "2i", 0.2993, 0.368, 0.4974], ["O", "2i", 0.4322, 0.6325, 0.9437], ["O", "2i", 0.5062, 0.4669, 0.2379], ["S", "2i", 0.0941, 0.2172, 0.357], ["S", "2i", 0.3396, 0.189, 0.1108]], "relaxed_in": "r²SCAN+rVV10", "starting_structure": "a measured one from the Crystallography Open Database"}, "values": {"mean_charges_e": {"Mn": 0.97, "Mo": 1.4, "H": 0.1, "C": 0.49, "O": -1.19, "S": -0.28}, "charges_of_unlike_sites_e": {"H1": 0.07, "H2": 0.11, "H3": 0.06, "H4": 0.06, "H5": 0.06, "H6": 0.16, "H7": 0.07, "H8": 0.08, "H9": 0.12, "H10": 0.15, "H11": 0.12, "C1": 0.93, "C2": 0.9, "C3": 0.93, "C4": 0.9, "C5": 1.75, "C6": -0.15, "C7": 0.88, "C8": 0.41, "C9": -0.16, "C10": 0.43, "C11": -0.09, "C12": -0.16, "C13": -0.15, "C14": -0.16, "C15": 1.68, "C16": -0.14, "O1": -1.21, "O2": -1.18, "O3": -1.2, "O4": -1.2, "O5": -1.21, "O6": -1.18, "O7": -1.14, "O8": -1.15, "O9": -1.21}, "mean_basin_volumes_Å3": {"Mn": 9.1, "Mo": 12.6, "H": 6.4, "C": 9.5, "O": 17.9, "S": 23.5}}, "ground_state": {"method": "r²SCAN+rVV10", "program": "our DFT code", "energy_above_hull_meV_per_atom": 346, "magnetic_order": "none"}, "notes_on_the_results": {"notes": ["The basins leave out 4% of the cell, where the density is under 0.001 electrons per bohr³.", "The remaining notes are on the crystal's structure and ground state.", "The crystal's relaxation moved far from the starting structure.", "Its volume ends 6% smaller than in the measured structure from which it began. The calculation leaves out thermal and zero-point expansion."]}, "run_times": {"this_property": ["Our DFT code, r²SCAN+rVV10 single point with Bader charges (80 atoms, 48 k-points): 1.9 min on 16 vCPUs (Intel Xeon)."]}}